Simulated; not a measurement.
{"formula": "SeS2", "space_group": "C2", "property": "Raman spectrum", "method": {"name": "harmonic modes at Γ, from force constants by displacements in r²SCAN+rVV10, and Born charges and Raman tensors by perturbation theory in r²SCAN, with Placzek's formula for a powder's areas at 532 nm and 300 K, off resonance", "program": "The DFT code, with our own scripts for the modes, their symmetries and their areas", "known_error": "In our tests on 40 insulators, half of 110 measured Raman lines were met within 1.4%, and nine in ten within 7%; the line of largest area was the one that is measured strongest in 8 of 10 crystals (whose spectra we took from memory), and no efficiency was set against a measured one."}, "notes": ["Strongest means of largest area. Widths aren't calculated, and a narrow line may stand taller.", "Only a few kinds of bond are examined in naming a mode's motion, so it may also stretch others.", "Polar modes are given at their transverse frequencies, with only the Raman area that is scattered within about 15 cm⁻¹ of those. Their longitudinal and oblique waves scatter at other frequencies, and are left out of the lines, the total and the shares.", "Stability away from Γ wasn't calculated.", "The remaining notes are on the crystal's structure and ground state.", "Another structure of this formula, one from Alexandria in space group P1, lies 19 meV per atom below the crystal.", "The gap in r²SCAN+rVV10 is typically 20 to 30% too narrow, by our tests."], "caution": "Some of these results are doubtful; see the notes after them.", "values": {"lines_allowed_by_symmetry": 6, "strongest_line_cm-1": 387, "strongest_line_percent_of_area": 49, "strongest_line_efficiency_1e-9_per_cm_per_sr": 7400, "total_efficiency_1e-9_per_cm_per_sr": 15000, "lines": [{"frequency_cm-1": 56, "symmetry": "B", "area_percent_of_strongest": "<1", "kinetic_energy_and_motion": "S 69%, Se 31%"}, {"frequency_cm-1": 190, "symmetry": "A", "area_percent_of_strongest": 19, "kinetic_energy_and_motion": "S 73%, Se 27%"}, {"frequency_cm-1": 192, "symmetry": "B", "area_percent_of_strongest": 1, "kinetic_energy_and_motion": "S 77%, Se 23%"}, {"frequency_cm-1": 314, "symmetry": "B", "area_percent_of_strongest": 69, "kinetic_energy_and_motion": "S 64%, Se 36%"}, {"frequency_cm-1": 387, "symmetry": "A", "area_percent_of_strongest": 100, "kinetic_energy_and_motion": "S 86%"}, {"frequency_cm-1": 460, "symmetry": "A", "area_percent_of_strongest": 14, "kinetic_energy_and_motion": "S 96%; stretches S–S"}], "optical_modes_by_where_symmetry_allows_them": {"Raman and infrared": "3A + 3B"}, "mean_electronic_permittivity": 5.95}, "structure": {"cell": {"a": 5.325, "b": 7.829, "c": 4.545, "beta": 121.3}, "sites": [["Se", "2a", 0, 0, 0], ["S", "4c", 0.1609, 0.8219, 0.4402]], "relaxed_in": "r²SCAN+rVV10", "starting_structure": "a calculated one from the Alexandria database"}, "ground_state": {"method": "r²SCAN+rVV10", "program": "dft", "energy_above_hull_meV_per_atom": 65, "magnetic_order": "none"}, "notes_on_the_results": {"notes": ["The line at 314 cm⁻¹ is 69% as strong as the strongest, so the calculation's error could make them change places.", "In the vibration at 387 cm⁻¹, with the largest move of an atom taken as 0.1 Å, the first-order changes of length include +0.07 Å for S–S (2.05 Å long) and −0.12 Å for Se–S (2.21 Å long).", "With a least direct gap of only 1.63 eV in r²SCAN+rVV10, the Raman strengths are rough, and in our test a gap of 1.2 eV gave ZnO the wrong strongest line. They grow fast as a gap narrows, so any error in the gap shows in them, and a laser of 2.33 eV that is near the real gap, or above it, gives other strengths, by resonance."]}, "run_times": {"this_property": ["r²SCAN+rVV10 finite-difference Γ-point phonons with their ground state (3 atoms, 180 k-points): 15 s on 16 vCPUs (AMD EPYC).", "r²SCAN DFPT permittivity and Born charges with their ground state (3 atoms, 180 k-points, 600-point k-mesh for the density and further k-points of its own for the field's response): 60 s on 4 vCPUs (AMD EPYC).", "r²SCAN DFPT Raman tensors and χ⁽²⁾ with their ground state (3 atoms, 5×5×5 k-mesh, 10×10×10 k-mesh for the density and further k-points of its own for the field's response): 2.2 min on 16 vCPUs (AMD EPYC).", "Together these used 43 vCPU-minutes."]}}